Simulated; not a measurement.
{"formula": "Nb2NiRh2", "space_group": "C2/m", "property": "optical response and colour of a metal", "method": {"name": "r²SCAN", "program": "dft", "known_error": "In our tests on 21 metals, its reflectance near 633 nm missed the measured one by 4 percentage points in the median, but by 19 to 28 in copper, TiN and AuAl₂, and in an earlier test by 38 in VN."}, "notes": ["The spectrum is that of independent particles, without local fields or spin–orbit coupling. The free electrons' damping isn't calculated, but taken as 0.1 eV. The transitions between bands are smeared by 0.1 eV, and their lifetimes, which would smooth peaks and dips, are left out.", "A reflectance is a flat surface's at normal incidence, and the colour is that of its mirror reflection in daylight. They and ε are means over polarisations. The film is free-standing and has that mean ε, and the sunlight is AM1.5G. The sphere is far smaller than the wavelength, and a value for a range is a mean over photon energy. The dip is the lowest clear local minimum from 390 to 750 nm, and its place is only rough.", "The lowest plasmon is taken as the first energy at which ε₁ rises through zero with an ε₂ under 2, or under 5 if that zero is sharp. The strongest peak of energy loss can lie far higher. Over 8 eV ε₁ often grazes zero, so the plasmon can be many eV wide, and another zero could have counted. Its energy hasn't been tested against measurement."], "structure": {"cell": {"a": 8.564, "b": 3.877, "c": 6.121, "beta": 133.35}, "sites": [["Nb", "4i", 0.4224, 0, 0.6425], ["Ni", "2a", 0, 0, 0], ["Rh", "4i", 0.2027, 0, 0.7971]], "relaxed_in": "r²SCAN", "starting_structure": "a calculated one from the Alexandria database"}, "values": {"unscreened_plasma_energy_of_free_electrons_eV": 4.39, "least_unscreened_plasma_energy_over_polarisations_eV": 4.12, "polarisation_of_plasmon_and_onset": "in the direction in which the crystal conducts best", "lowest_plasmon_eV": 11.28, "interband_onset_eV": null, "reflectance_percent": {"450 nm": 58, "550 nm": 61, "633 nm": 61, "650 nm": 61}, "permittivity_at_633_nm": {"ε1": -0.25, "ε2": 31}, "dip_in_reflectance": {"wavelength_nm": 430, "reflectance_percent": 58}, "interband_ε2": {"0.5 eV": 105, "0.75 eV": 75, "1 eV": 51, "1.25 eV": 43, "1.5 eV": 40, "2 eV": 31, "3 eV": 24, "5 eV": 11}, "plasmonic_quality_−ε1/ε2_at_633_nm": 0.01, "colour_CIELAB": {"L*": 82, "a*": 0, "b*": 2, "C*": 2}, "sunlight_absorbed_by_an_opaque_piece_percent": 36, "daylight_through_a_10_nm_film_percent": 15, "width_of_hyperbolic_range_eV": 0.0, "absorption_of_a_small_sphere_in_water_um2_per_um3": {"400 to 700 nm": 9.5, "700 to 1350 nm": 3.6}, "mean_interband_ε2_from_800_to_2500_nm": 59}, "ground_state": {"method": "r²SCAN", "program": "dft", "energy_above_hull_meV_per_atom": 81, "magnetic_order": "none"}, "notes_on_the_results": {"notes": ["The free electrons' plasma energy is 4.39 eV (4.6 at 14° from c, 4.4 along b and 4.1 at 58° from a). The plasmon is given for light polarised in the direction in which the crystal conducts best. With the transitions between bands, the lowest plasmon lies at 11.28 eV, where that polarisation's ε₁ rises through zero and ε₂, with the free electrons' part, is 1.8.", "For light polarised in the direction in which the crystal conducts best, the ε₂ of the transitions between bands is already over 1 at 0.3 eV, the lowest energy that is looked at, so no onset is given. A clear window, in which it stays under 1 just above the plasmon, is looked for only where the plasmon lies under 5 eV.", "At 633 nm, by axis, ε is −9.9 + 34i at 3° from a, 1.8 + 29i along b and 7.3 + 30i nearly perpendicular to the ab plane. Depending on the polarisation, the reflectance runs from 57 to 67%, a contrast of 10 points.", "The absorption of a small sphere of it in water has no strong, clear peak between 0.5 and 5 eV, but rises to 42 μm² per μm³ by 5 eV. The sphere's plasmon needs ε₁ near −3.5 and a small ε₂.", "From 0.76 eV to 3.29 eV, ε₁ is negative for one polarisation and positive for another. But to count as hyperbolic it has to be larger in size than ε₂ in both, and no such range is 0.05 eV wide. Within that stretch it comes nearest at 1.84 eV, where ε is −13 + 36i at 6° from a and 8.4 + 29i nearly perpendicular to the ab plane."]}, "run_times": {"this_property": ["r²SCAN single point with independent-particle optics (5 atoms, 864 k-points, 432-point k-mesh for the optics, 89 bands, k·p interpolation between the k-points): 1.9 min on 4 vCPUs (Intel Xeon)."]}}